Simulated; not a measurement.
{"formula": "TiFeCoGa", "space_group": "F-43m", "property": "relaxed structure and formation energy", "method": {"name": "r²SCAN", "program": "dft", "known_error": "On alloys and other crystals with few anions or none in our tests, it missed measured formation enthalpies by 0.05 eV per atom and volumes by 1.5% on average. Its competing phases and elements may have used one too. Put on one zero, their energies agreed within 0.13 meV per atom in nine of ten, but about one magnetic run in fifty ended in another state."}, "notes": ["A learned potential took the relaxation's first steps, and DFT finished it. No distortion of lower symmetry was looked for, except any that an order of spins or orbitals brings, so the crystal may be unstable against one.", "The hull is built from a list of measured and predicted phases of these elements, in the same method. Most of those were relaxed by a learned potential and then loosely by DFT, which in a few left the potential's cell as it was.", "In our tests the cohesive energies of 22 transition metals missed by 0.4 eV per atom on average, and a compound carries its elements' errors in proportion.", "Our list of phases has no other structure of this formula, so none was compared.", "The relaxed crystal is itself among the listed phases, one from the Materials Project.", "r²SCAN puts the magnetic metals Cr, Fe and Co too low in energy beside many of their compounds, so one that has been made can seem unstable, most of all where that element is among its competing phases. In our tests, the formation energies of CoSb, Co₂P, Zr₂Co, HfCo₂, FeGe, FeSi and Cr₃Si lay about 0.1 to 0.2 eV per atom above measured ones, but those of Pt's alloys with Cr or Fe (CrPt₃, FePt, FePt₃ and Fe₃Pt) lay about as far below.", "In an intermetallic compound, boride, carbide or silicide of a transition metal, the gap in r²SCAN can be too wide as well as too narrow."], "caution": "Some of these results are doubtful; see the notes after them.", "structure": {"cell": {"a": 5.758}, "sites": [["Ti", "4a", 0, 0, 0], ["Fe", "4c", 0.25, 0.25, 0.25], ["Co", "4d", 0.75, 0.75, 0.75], ["Ga", "4b", 0.5, 0.5, 0.5]], "relaxed_in": "r²SCAN", "before_relaxation": {"source": "a calculated one from the Materials Project", "space_group": "F-43m", "cell": {"a": 5.759}, "sites": [["Ti", "4a", 0, 0, 0], ["Fe", "4c", 0.25, 0.25, 0.25], ["Co", "4d", 0.75, 0.75, 0.75], ["Ga", "4b", 0.5, 0.5, 0.5]]}}, "values": {"formation_energy_eV_per_atom": -0.356, "energy_above_hull_meV_per_atom": 43, "cohesive_energy_eV_per_atom": 4.58, "band_gap_eV": 0.09, "gap_is_direct": true, "least_direct_gap_eV": 0.09, "density_g_per_cm3": 8.09, "volume_Å3_per_atom": 11.93, "magnetic_order": "none", "dimensions_of_bonding": 3, "is_polar": false, "nearest_neighbours_Å": {"Fe–Ga": 2.49, "Ti–Co": 2.49, "Ti–Fe": 2.49}, "neighbours": {"Ti": "4 Fe at 2.49 Å, 4 Co at 2.49 Å and 6 Ga at 2.88 Å", "Fe": "4 Ti at 2.49 Å, 4 Ga at 2.49 Å and 6 Co at 2.88 Å", "Co": "4 Ti at 2.49 Å, 4 Ga at 2.49 Å and 6 Fe at 2.88 Å", "Ga": "4 Fe at 2.49 Å, 4 Co at 2.49 Å and 6 Ti at 2.88 Å"}, "lowest_mixture_of_other_formulas": [{"formula": "Co2TiGa", "space_group": "Fm-3m", "share_of_atoms": 0.5, "formation_energy_eV_per_atom": -0.509, "structure_is_from": "the Materials Project"}, {"formula": "Ti2Fe3Ga", "space_group": "P6_3/mmc", "share_of_atoms": 0.292, "formation_energy_eV_per_atom": -0.316, "structure_is_by_analogy": true}, {"formula": "Fe3Ga", "space_group": "Pm-3m", "share_of_atoms": 0.139, "formation_energy_eV_per_atom": -0.126, "structure_is_from": "the Materials Project"}, {"formula": "Ti2Ga3", "space_group": "P4/m", "share_of_atoms": 0.069, "formation_energy_eV_per_atom": -0.507, "structure_is_from": "the Materials Project"}], "energy_above_that_mixture_meV_per_atom": 43}, "notes_on_the_results": {"notes": ["With a gap as narrow as this crystal's, r²SCAN can put the wrong valley lowest, as it does in Ge.", "The formation energy is relative to ω-Ti (lower in r²SCAN than its usual form), ferromagnetic bcc Fe, ferromagnetic fcc Co (lower in r²SCAN than its usual form) and α-Ga.", "No lower state came from starting with parallel or opposed spins. The first, coarse run had moments, which died in the relaxation.", "The band gap is direct, at Γ. The conduction bands are as low at a point near k = (0.42, 0, 0), to within 0.01 eV. Here k is in the reciprocal axes of the conventional cell."]}, "run_times": {"relaxation_and_ground_state": ["r²SCAN single point, 3 runs (spin-polarised): from 9 s (4 atoms, 8×8×8 k-mesh, light settings) to 2.4 min (8 atoms, 864 k-points) on 4 vCPUs (AMD EPYC), summing to 3.2 min.", "r²SCAN relaxation, 3 runs (4 atoms): from 19 s (9×9×9 k-mesh, spin-polarised, 6 steps) to 27 s (9×9×9 k-mesh, spin-polarised, 9 steps) on 4 vCPUs (AMD EPYC), summing to 66 s.", "r²SCAN relaxation, 3 runs (8 atoms, spin-polarised): from 21 s (360 k-points, 6 steps) to 66 s (864 k-points, 7 steps) on 16 vCPUs (AMD EPYC), summing to 2.5 min.", "r²SCAN single point, 10 runs (light settings): from 6 s (4 atoms, 9×9×9 k-mesh) to 63 s (16 atoms, 216 k-points, spin-polarised) on 4 vCPUs (AMD EPYC), summing to 3.6 min.", "r²SCAN single point with band energies, 3 runs (4 atoms, 1,024 k-points): from 6 s (bands at 8 k-points) to 7 s (bands at 145 k-points) on 4 vCPUs (AMD EPYC), summing to 19 s.", "Together these used 72 vCPU-minutes."]}}